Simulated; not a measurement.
{"formula": "Fr2MoF6", "space_group": "I4/mmm", "property": "band gap", "method": {"name": "HSE06, without phonons or spin–orbit coupling", "program": "dft", "known_error": "In our one test on a magnet of a 4d or 5d metal HSE06's gap was about 2 eV wider than the measured one, and in 44 magnetic insulators of 3d metals it missed by 0.7 eV on average."}, "notes": ["Spin–orbit coupling, which is left out, may change this gap.", "An atomic sphere holds only a third to three quarters of a 4d or 5d ion's spin.", "Coordinates of k are in the reciprocal axes of the conventional cell.", "The remaining notes are on the crystal's structure and ground state.", "Nearly all the compounds of Fr from which the hull is built are copies of like elements' compounds, so a missing competing phase is likelier than usual.", "The gap in r²SCAN+U may be too narrow, but a U on Mo or W can also open a gap in a crystal that is really a metal.", "r²SCAN+U can choose the wrong magnetic order, or give one to a crystal that really has none.", "With a U, an order of the d orbitals can distort a crystal far more than it really does."], "caution": "The crystal's structure or ground state is in some doubt; see the notes after the results.", "values": {"band_gap_eV": 2.32, "gap_type": "direct", "valence_top_at": "zone-boundary point k = (0, 0, 1)", "conduction_bottom_at": "zone-boundary point k = (0, 0, 1)", "least_direct_gap_eV": 2.32, "band_gap_with_spin_orbit_eV": null, "sizes_of_the_largest_moments_within_atomic_spheres_μB": {"Mo": 1.09}}, "structure": {"cell": {"a": 6.447, "c": 9.718}, "sites": [["Fr", "4d", 0, 0.5, 0.25], ["Mo", "2a", 0, 0, 0], ["F", "4e", 0, 0, 0.2073], ["F", "8h", 0.2132, 0.2132, 0]], "relaxed_in": "r²SCAN+U (U = 2.7 eV on Mo)", "starting_structure": "a guess, made by putting other elements into another crystal's structure, with its cell estimated from like compounds, by learned potentials and a fit to DFT's volumes"}, "ground_state": {"method": "r²SCAN+U", "program": "dft", "energy_above_hull_meV_per_atom": 0, "band_gap_eV": 2.02, "band_gap_with_spin_orbit_eV": 1.99, "magnetic_order": "ferromagnetic", "kind_of_order_is_decided_in_this_method": false}, "notes_on_the_results": {"notes": ["Both edges belong to the majority spin.", "The valence bands are as high at the zone-boundary point k = (0.5, 0.5, 0), to within 0.01 eV.", "HSE06 with spin–orbit coupling isn't set up here for magnets. The change that the coupling makes in r²SCAN+U would leave a gap of 2.29 eV, but what it does to this partly filled shell there needn't hold in HSE06.", "The remaining notes are on the crystal's structure and ground state.", "The crystal's relaxation began in space group Fm-3m with 9 atoms in the primitive cell, and didn't keep that symmetry.", "The magnetic order is undecided, since the lowest states are too close to rank with confidence."]}, "run_times": {"this_property": ["HSE06 single point with band energies, 2 runs (9 atoms, 48 k-points, bands at 3 k-points, spin-polarised): 32 to 60 s each on 16 vCPUs (Intel Xeon).", "PBEsol+U single point, 2 runs (9 atoms, 16 k-points, spin-polarised): 5 to 17 s each on 4 vCPUs.", "PBEsol+U search for the lowest filling of the orbitals (9 atoms, 16 k-points, spin-polarised, light settings): 31 s on 4 vCPUs (AMD EPYC).", "Together these used 28 vCPU-minutes."]}}